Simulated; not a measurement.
{"formula": "Tl3UBr2Cl6", "space_group": "C2/m", "property": "magnetic ground state among collinear orders", "method": {"name": "r²SCAN+rVV10", "program": "dft", "known_error": "On compounds of Ce, Yb and the actinides in our tests, it told rightly whether a magnet has a net moment or is an antiferromagnet in 29 of 41, and gave moments to 30 of 43 that have no magnetic order. Its competing phases and elements may have used any of our builds. Put on one zero, their energies agreed within 0.13 meV per atom in nine of ten, but about one magnetic run in fifty ended in another state."}, "notes": ["The moments are spins alone, and a site's is that within a sphere whose radius is about 0.4 of its atom's shortest bond.", "A label such as Cl1 counts that element's sites, in the structure's order.", "The values with spin–orbit coupling rest on a further run, with no atom moved and the spins started along c. All the others leave it out. A small change in an actinide's spin doesn't show that the coupling matters little.", "A partly filled 5f shell has several states in r²SCAN, and a calculation can end in one that is up to 0.1 eV per atom above the lowest, with another gap and another ranking of the magnetic orders.", "The moments on uranium are the spins alone, without the orbital moment, which opposes the spin and is usually as large or larger. The real moments on uranium, and their order, may be quite different, or they may vanish.", "r²SCAN puts the filled 5f levels of uranium too high and the empty ones too low, so the real gap may be much wider than r²SCAN's, as it was by 1.5 to 2 eV in our tests of three dioxides.", "With spin–orbit coupling a gap in r²SCAN+rVV10 is usually too narrow, so it needn't be nearer the real one than the gap without."], "caution": "Some of these results are doubtful; see the notes after them.", "values": {"magnetic_order": "ferromagnetic", "kind_of_order_is_decided_in_this_method": false, "net_moment_μB_per_formula_unit": 1.0, "magnetisation_T": 0.029, "site_moments_μB": {"U": 1.11, "Cl1": -0.04, "Cl2": -0.03}, "with_spin_orbit": {"sizes_of_spin_moments_μB": {"U": 1.01}, "net_spin_moment_μB_per_formula_unit": 0.93}, "without_it_on_the_same_k_points": {"sizes_of_spin_moments_μB": {"U": 1.11}, "net_spin_moment_μB_per_formula_unit": 1.0}, "list_of_orders": [{"order": "spins opposed in all of the U–U pairs at 5.65 Å, none at 8.80 Å and all at 9.26 Å", "energy_meV_per_magnetic_atom": -0.2}, {"order": "spins opposed in none of the U–U pairs at 5.65 Å, all at 8.80 Å and half at 9.26 Å", "energy_meV_per_magnetic_atom": -0.1}, {"order": "spins opposed in none of the U–U pairs at 5.65 Å, none at 8.80 Å and all at 9.26 Å", "energy_meV_per_magnetic_atom": -0.1}, {"order": "spins opposed in all of the U–U pairs at 5.65 Å, none at 8.80 Å and none at 9.26 Å", "energy_meV_per_magnetic_atom": -0.1}, {"order": "parallel spins", "energy_meV_per_magnetic_atom": 0}]}, "structure": {"cell": {"a": 16.297, "b": 8.798, "c": 5.652, "beta": 90.72}, "sites": [["Tl", "2a", 0, 0, 0], ["Tl", "4f", 0.25, 0.25, 0.5], ["U", "2d", 0, 0.5, 0.5], ["Br", "4i", 0.1907, 0, 0.1189], ["Cl", "4i", 0.3743, 0, 0.7552], ["Cl", "8j", 0.0702, 0.2934, 0.7413]], "relaxed_in": "r²SCAN+rVV10", "starting_structure": "a calculated one from the Alexandria database"}, "ground_state": {"method": "r²SCAN+rVV10", "program": "dft", "energy_above_hull_meV_per_atom": 70}, "notes_on_the_results": {"notes": ["By their coarse meshes of k-points, the list's energies can be several meV off.", "The lowest orders that were compared lie within 1 meV per magnetic atom of each other, so in this method the crystal would order only below about 10 K, if at all, unless other pairs of spins couple more strongly.", "The crystal's relaxation moved far from the starting structure.", "The crystal's strongest bonds, judged by their lengths, formed layers before its relaxation, and now form a three-dimensional network.", "The magnetic order is undecided, since the lowest states are too close to rank with confidence. One of them has opposed spins and no net moment, and the values are for another.", "No state is clearly lower than this one, of those found from 11 collinear starts. The list's distances and energies, per U, are from rougher runs with fewer k-points, on the structure relaxed from parallel spins. With the full k-points, and relaxed only where that promised a gain, the best other state lies 0.2 meV per U lower. That is so slight that parallel spins are shown by convention. The list leaves out further states, from −0.1 up."]}}